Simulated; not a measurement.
{"series": "Permittivity and gap: anatase TiO₂ with 1 Si for Ti in 8 formula units, as a (hkl) film at 0% biaxial strain", "what_changes": "the film's plane", "about": "These values are gathered from the members' own records, and the series may have further members that aren't given here. A pair of members is compared in the methods that have both. The methods disagree on it if two put it in opposite orders, each by more than any stated margin, and it's otherwise too close to tell if one is within that margin. Signs are counted likewise. A percentage is null where the mean size is within the margin. Agreement between methods doesn't show that they're right.", "quantities": [{"quantity": "1000 over the static permittivity normal to the film", "methods_and_checks": ["DFT in VASP at 0 K, in small ordered cells, from structures that the learned potential PET-MAD proposed. Each functional has its own relaxations. A ferroelectric cell's permittivity is that of one frozen domain. So a dopant or strain that makes it more polar can lower it here, and yet raise it at room temperature, by bringing the Curie point nearer. No such permittivity has a check against measurements. Of the checks against measurements that bear on such cells, r²SCAN+rVV10 passed 1 and missed 4, as the members' records say. It missed the check of changes with doping and alloying. A doped cell is one arrangement in one shape of cell, either of which can decide the sign of a change."], "members": [{"member": "(001)", "r²SCAN+rVV10": 41.9, "PBEsol": 39.7, "LDA": 42.1}, {"member": "(101)", "r²SCAN+rVV10": 24.8, "PBEsol": 23.3, "LDA": 26.8}], "agreement": {"margin": 0.5, "all methods": {"on_each_member's_sign": {"agree": 2, "disagree": 0}, "on_each_pair's_order": {"agree": 1, "disagree": 0}}, "PBEsol against r²SCAN+rVV10": {"on_each_member's_sign": {"agree": 2, "disagree": 0}, "on_each_pair's_order": {"agree": 1, "disagree": 0}, "mean_difference": -1.85, "mean_absolute_difference_as_percent_of_the_mean_size": 5.5, "mean_absolute_difference_in_changes_between_members_as_percent_of_their_mean_size": 4.1}, "LDA against r²SCAN+rVV10": {"on_each_member's_sign": {"agree": 2, "disagree": 0}, "on_each_pair's_order": {"agree": 1, "disagree": 0}, "mean_difference": 1.1, "mean_absolute_difference_as_percent_of_the_mean_size": 3.3, "mean_absolute_difference_in_changes_between_members_as_percent_of_their_mean_size": 10.5}}}, {"quantity": "1000 over the mean static permittivity", "methods_and_checks": ["DFT in VASP at 0 K, in small ordered cells, from structures that the learned potential PET-MAD proposed. Each functional has its own relaxations. A ferroelectric cell's permittivity is that of one frozen domain. So a dopant or strain that makes it more polar can lower it here, and yet raise it at room temperature, by bringing the Curie point nearer. No such permittivity has a check against measurements. Of the checks against measurements that bear on such cells, r²SCAN+rVV10 passed 1 and missed 4, as the members' records say. It missed the check of changes with doping and alloying. A doped cell is one arrangement in one shape of cell, either of which can decide the sign of a change."], "members": [{"member": "(001)", "r²SCAN+rVV10": 27.3, "PBEsol": 25.7, "LDA": 29.3}, {"member": "(101)", "r²SCAN+rVV10": 27.3, "PBEsol": 25.8, "LDA": 29.3}], "agreement": {"margin": 0.4, "all methods": {"on_each_member's_sign": {"agree": 2, "disagree": 0}, "on_each_pair's_order": {"agree": 0, "disagree": 0, "too_close_to_tell": 1}}, "PBEsol against r²SCAN+rVV10": {"on_each_member's_sign": {"agree": 2, "disagree": 0}, "on_each_pair's_order": {"agree": 0, "disagree": 0, "too_close_to_tell": 1}, "mean_difference": -1.55, "mean_absolute_difference_as_percent_of_the_mean_size": 5.7, "mean_absolute_difference_in_changes_between_members_as_percent_of_their_mean_size": null}, "LDA against r²SCAN+rVV10": {"on_each_member's_sign": {"agree": 2, "disagree": 0}, "on_each_pair's_order": {"agree": 0, "disagree": 0, "too_close_to_tell": 1}, "mean_difference": 2.0, "mean_absolute_difference_as_percent_of_the_mean_size": 7.3, "mean_absolute_difference_in_changes_between_members_as_percent_of_their_mean_size": null}}}, {"quantity": "the permittivity between fields of ±1 MV/cm normal to the film", "methods_and_checks": ["DFT in VASP at 0 K, in small ordered cells, from structures that the learned potential PET-MAD proposed. Each functional has its own relaxations. Of the checks against measurements that bear on such cells, r²SCAN+rVV10 passed none and missed 1, as the members' records say. A doped cell is one arrangement in one shape of cell, either of which can decide the sign of a change."], "members": [{"member": "(001)", "r²SCAN+rVV10": 23.9, "PBEsol": 25.2, "LDA": 23.8}, {"member": "(101)", "r²SCAN+rVV10": 40.3, "PBEsol": 42.8, "LDA": 37.2}], "agreement": {"margin": 1.1, "all methods": {"on_each_member's_sign": {"agree": 2, "disagree": 0}, "on_each_pair's_order": {"agree": 1, "disagree": 0}}, "PBEsol against r²SCAN+rVV10": {"on_each_member's_sign": {"agree": 2, "disagree": 0}, "on_each_pair's_order": {"agree": 1, "disagree": 0}, "mean_difference": 1.9, "mean_absolute_difference_as_percent_of_the_mean_size": 5.9, "mean_absolute_difference_in_changes_between_members_as_percent_of_their_mean_size": 7.3}, "LDA against r²SCAN+rVV10": {"on_each_member's_sign": {"agree": 2, "disagree": 0}, "on_each_pair's_order": {"agree": 1, "disagree": 0}, "mean_difference": -1.6, "mean_absolute_difference_as_percent_of_the_mean_size": 5.0, "mean_absolute_difference_in_changes_between_members_as_percent_of_their_mean_size": 18.3}}}, {"quantity": "the gap, in eV", "methods_and_checks": ["DFT in VASP at 0 K, in small ordered cells, from structures that the learned potential PET-MAD proposed. Each functional has its own relaxations, but for the hybrids and any G₀W₀, which are on the r²SCAN+rVV10 structures. Of the checks against measurements that bear on such cells, HSE06 passed 1 and missed none, as the members' records say. A doped cell is one arrangement in one shape of cell, either of which can decide the sign of a change."], "members": [{"member": "(001)", "r²SCAN+rVV10": 2.18, "PBEsol": 1.81, "LDA": 1.77, "HSE06": 3.34, "dielectric-dependent hybrid": 3.23}, {"member": "(101)", "r²SCAN+rVV10": 2.18, "PBEsol": 1.81, "LDA": 1.77, "HSE06": 3.34, "dielectric-dependent hybrid": 3.23}], "agreement": {"margin": 0.02, "all methods": {"on_each_member's_sign": {"agree": 2, "disagree": 0}, "on_each_pair's_order": {"agree": 0, "disagree": 0, "too_close_to_tell": 1}}, "PBEsol against r²SCAN+rVV10": {"on_each_member's_sign": {"agree": 2, "disagree": 0}, "on_each_pair's_order": {"agree": 0, "disagree": 0, "too_close_to_tell": 1}, "mean_difference": -0.37, "mean_absolute_difference_as_percent_of_the_mean_size": 17.0, "mean_absolute_difference_in_changes_between_members_as_percent_of_their_mean_size": null}, "LDA against r²SCAN+rVV10": {"on_each_member's_sign": {"agree": 2, "disagree": 0}, "on_each_pair's_order": {"agree": 0, "disagree": 0, "too_close_to_tell": 1}, "mean_difference": -0.41, "mean_absolute_difference_as_percent_of_the_mean_size": 18.8, "mean_absolute_difference_in_changes_between_members_as_percent_of_their_mean_size": null}, "HSE06 against r²SCAN+rVV10": {"on_each_member's_sign": {"agree": 2, "disagree": 0}, "on_each_pair's_order": {"agree": 0, "disagree": 0, "too_close_to_tell": 1}, "mean_difference": 1.16, "mean_absolute_difference_as_percent_of_the_mean_size": 53.2, "mean_absolute_difference_in_changes_between_members_as_percent_of_their_mean_size": null}, "dielectric-dependent hybrid against r²SCAN+rVV10": {"on_each_member's_sign": {"agree": 2, "disagree": 0}, "on_each_pair's_order": {"agree": 0, "disagree": 0, "too_close_to_tell": 1}, "mean_difference": 1.05, "mean_absolute_difference_as_percent_of_the_mean_size": 48.2, "mean_absolute_difference_in_changes_between_members_as_percent_of_their_mean_size": null}}}]}